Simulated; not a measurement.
{"formula": "Sc5IrAu2", "space_group": "Pbam", "property": "electric field gradients and quadrupole couplings", "method": {"name": "r²SCAN", "program": "dft", "known_error": "These runs use's own PAW data, which differ from the ground state's."}, "notes": ["The gradients are for atoms at rest. Vzz is the tensor's principal value of largest size. A coupling is the size of eQVzz/h, for the isotope's tabulated quadrupole moment Q (Stone, IAEA, INDC(NDS)-0833, 2021). A site's number counts its element's sites in the structure's order.", "Spin–orbit coupling is left out, which can move the gradients at and beside Ir and Au. In our tests it moved some heavy elements' by next to nothing, and Bi's in Bi₂Se₃ by over half."], "caution": "Some of these results are doubtful; see the notes after them.", "structure": {"cell": {"a": 6.357, "b": 11.039, "c": 4.611}, "sites": [["Sc", "2a", 0, 0, 0], ["Sc", "4g", 0.147, 0.2858, 0], ["Sc", "4h", 0.1724, 0.5953, 0.5], ["Ir", "2c", 0, 0.5, 0], ["Au", "4h", 0.0878, 0.8479, 0.5]], "relaxed_in": "r²SCAN", "starting_structure": "a calculated one from the Alexandria database"}, "values": {"sites": {"Sc1": {"Vzz_1e21_V_per_m2": 1.95, "asymmetry": 0.16, "isotope": "45Sc", "quadrupole_coupling_size_MHz": 10.4, "highest_NQR_line_MHz": 2.22}, "Sc2": {"Vzz_1e21_V_per_m2": -1.77, "asymmetry": 0.09, "isotope": "45Sc", "quadrupole_coupling_size_MHz": 9.39, "highest_NQR_line_MHz": 2.01}, "Sc3": {"Vzz_1e21_V_per_m2": 1.52, "asymmetry": 0.64, "isotope": "45Sc", "quadrupole_coupling_size_MHz": 8.1, "highest_NQR_line_MHz": 1.66}, "Ir": {"Vzz_1e21_V_per_m2": 38.4, "asymmetry": 0.98, "isotope": "191Ir", "quadrupole_coupling_size_MHz": 758, "highest_NQR_line_MHz": 436}, "Au": {"Vzz_1e21_V_per_m2": -30.3, "asymmetry": 0.67, "Vzz_axis": "along c", "isotope": "197Au", "quadrupole_coupling_size_MHz": 400, "highest_NQR_line_MHz": 215}}}, "ground_state": {"method": "r²SCAN", "program": "dft", "energy_above_hull_meV_per_atom": 19, "magnetic_order": "none"}, "notes_on_the_results": {"notes": ["By Löwdin's projections in the DFT code, Au's d orbitals hold 9.56 electrons, and dxy + dx²−y² − (dxz + dyz)/2 − dz² is +0.02, with z along the axis of Vzz. These counts move charge from anions to cations, so they compare only between sites with like neighbours, and to about 0.03 electron. A positive imbalance makes Vzz more positive, but uneven p orbitals, which aren't counted, often outweigh it.", "The gradient at Au is less sure than the known error says. Those of linear gold(I) were 11 to 38% too small, and those of square-planar gold(III) up to 1.9 mm/s off, most of all where the measured one is near zero.", "The gradient at Ir is less sure than the known error says.", "At Sc1, Sc2, Sc3 and Ir, a coarser mesh of k-points may change the gradient by up to a quarter, or by 0.04 × 10²¹ V/m² where it is small.", "Where the asymmetry is near 1, Vzz's sign and axis say little."]}, "run_times": {"this_property": ["r²SCAN single point with electric field gradients (16 atoms, 560 k-points): 2.6 min on 4 vCPUs (Intel Xeon).", "r²SCAN single point with electric field gradients on a coarser k-mesh as a check (16 atoms, 288 k-points): 66 s on 4 vCPUs (Intel Xeon).", "r²SCAN single point (16 atoms, 288 k-points): 34 s on 16 vCPUs (Intel Xeon).", "Together these used 24 vCPU-minutes."]}}